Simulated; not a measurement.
{"formula": "CsY2Ag3S5", "space_group": "Cmcm", "property": "spin–orbit splittings at the band edges", "method": {"name": "r²SCAN with spin–orbit coupling", "program": "dft", "known_error": "In our tests on 11 semiconductors with no atom heavier than tellurium, r²SCAN's split-off energies were typically 5% under the measured ones (in Carrier and Wei, arXiv:cond-mat/0403409), while its gaps are usually too narrow, and its spin splittings have had only one test against measurement (Sakano et al., arXiv:1205.3005)."}, "notes": ["The bands, and so the gap, were made self-consistent with spin–orbit coupling, with no atom moved.", "The crystal has an inversion, which with time reversal keeps every level twofold, so no band's spins are split.", "The remaining notes are on the crystal's structure and ground state.", "r²SCAN puts Cu's and Ag's filled d levels too high, so such a compound's gap is typically 0.6 to 1.1 eV too narrow, and can close."], "structure": {"cell": {"a": 4.116, "b": 14.976, "c": 16.985}, "sites": [["Cs", "4c", 0, 0.0648, 0.25], ["Ag", "4c", 0, 0.35, 0.25], ["Ag", "8f", 0, 0.4211, 0.5485], ["Y", "8f", 0, 0.1953, 0.596], ["S", "4c", 0, 0.7518, 0.25], ["S", "8f", 0, 0.1818, 0.0667], ["S", "8f", 0, 0.4265, 0.1139]], "relaxed_in": "r²SCAN", "starting_structure": "a guess, made by putting other elements into another crystal's structure, and relaxing or resizing it with learned potentials"}, "values": {"r²SCAN_gap_without_the_coupling_eV": 2.01, "r²SCAN_gap_with_the_coupling_eV": 2.01, "valence_top_at": "Γ", "conduction_bottom_at": "Γ", "valence_spin_splitting_meV": 0, "valence_spin_splitting_coefficient_α_eV_Å": 0, "conduction_spin_splitting_meV": 0, "conduction_spin_splitting_coefficient_α_eV_Å": 0}, "ground_state": {"method": "r²SCAN", "program": "dft", "energy_above_hull_meV_per_atom": 0, "magnetic_order": "none"}, "notes_on_the_results": {"notes": ["Without the coupling, neither edge is a threefold level that lies clear of the other bands, so no split-off energy is given."]}, "run_times": {"this_property": ["r²SCAN+SOC single point with band energies (22 atoms, 20 k-points, with a search for the band edges over many further k-points): 65 s on 16 vCPUs (Intel Xeon)."]}}